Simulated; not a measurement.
{"formula": "Mn2Ti3W(PO4)6", "space_group": "R3", "property": "electric field gradients and quadrupole couplings", "method": {"name": "r²SCAN+U (U = 1.7 eV on Mn, 1.4 eV on Ti and 3 eV on W)", "program": "dft", "known_error": "In our tests on 74 crystals, none a known magnet or with a U, 83 quadrupole couplings lay typically 10% from the measured ones, but small ones can be far off, and in four salts with nearly degenerate d orbitals Fe's Mössbauer splittings were mostly 1.6 to 3 times too large."}, "notes": ["The gradients are for atoms at rest. Vzz is the tensor's principal value of largest size. A coupling is the size of eQVzz/h, for the isotope's tabulated quadrupole moment Q (Stone, IAEA, INDC(NDS)-0833, 2021). A site's number counts its element's sites in the structure's order.", "Spin–orbit coupling is left out, which can move the gradients at and beside W. In our tests it moved some heavy elements' by next to nothing, and Bi's in Bi₂Se₃ by over half.", "We haven't compared a gradient at W with measurement, so the known error doesn't cover it.", "The gradients are those of the magnetic state, whose order, uneven filling of the orbitals or slight distortion can give a site a gradient or an asymmetry that the structure's symmetry forbids. Where it makes a site's atoms differ, the largest is given. An NQR line leaves out the hyperfine field of that order, which would split it.", "The remaining notes are on the crystal's structure and ground state.", "The gap in r²SCAN+U may be too narrow, but a U on Mo or W can also open a gap in a crystal that is really a metal.", "The magnetic orders were compared without spin–orbit coupling, which is strong on W, and can change which is lowest.", "r²SCAN+U can choose the wrong magnetic order, or give one to a crystal that really has none."], "caution": "The crystal's structure or ground state is in some doubt; see the notes after the results.", "values": {"sites": {"Mn1": {"Vzz_1e21_V_per_m2": -2.51, "asymmetry": 0.0, "Vzz_axis": "along c", "isotope": "55Mn", "quadrupole_coupling_size_MHz": 20.0, "highest_NQR_line_MHz": 6.01}, "Mn2": {"Vzz_1e21_V_per_m2": -4.32, "asymmetry": 0.0, "Vzz_axis": "along c", "isotope": "55Mn", "quadrupole_coupling_size_MHz": 34.4, "highest_NQR_line_MHz": 10.3}, "Ti1": {"Vzz_1e21_V_per_m2": -8.64, "asymmetry": 0.0, "isotope": "49Ti", "quadrupole_coupling_size_MHz": 51.6, "highest_NQR_line_MHz": 11.1}, "Ti2": {"Vzz_1e21_V_per_m2": 0.126, "asymmetry": 0.0, "isotope": "49Ti", "quadrupole_coupling_size_MHz": 0.752, "highest_NQR_line_MHz": 0.161}, "Ti3": {"Vzz_1e21_V_per_m2": 0.12, "asymmetry": 0.0, "isotope": "49Ti", "quadrupole_coupling_size_MHz": 0.716, "highest_NQR_line_MHz": 0.153}, "W": {"Vzz_1e21_V_per_m2": 3.53, "asymmetry": 0.0}, "P1": {"Vzz_1e21_V_per_m2": -1.83, "asymmetry": 0.58}, "P2": {"Vzz_1e21_V_per_m2": -2.26, "asymmetry": 0.67}, "O1": {"Vzz_1e21_V_per_m2": 9.4, "asymmetry": 0.03, "isotope": "17O", "quadrupole_coupling_size_MHz": 5.82, "highest_NQR_line_MHz": 1.75}, "O2": {"Vzz_1e21_V_per_m2": 9.62, "asymmetry": 0.06, "isotope": "17O", "quadrupole_coupling_size_MHz": 5.95, "highest_NQR_line_MHz": 1.78}, "O3": {"Vzz_1e21_V_per_m2": 9.46, "asymmetry": 0.6, "isotope": "17O", "quadrupole_coupling_size_MHz": 5.86, "highest_NQR_line_MHz": 1.65}, "O4": {"Vzz_1e21_V_per_m2": 9.84, "asymmetry": 0.62, "isotope": "17O", "quadrupole_coupling_size_MHz": 6.09, "highest_NQR_line_MHz": 1.72}, "O5": {"Vzz_1e21_V_per_m2": 10.3, "asymmetry": 0.2, "isotope": "17O", "quadrupole_coupling_size_MHz": 6.4, "highest_NQR_line_MHz": 1.9}, "O6": {"Vzz_1e21_V_per_m2": 9.79, "asymmetry": 0.04, "isotope": "17O", "quadrupole_coupling_size_MHz": 6.06, "highest_NQR_line_MHz": 1.82}, "O7": {"Vzz_1e21_V_per_m2": 9.38, "asymmetry": 0.49, "isotope": "17O", "quadrupole_coupling_size_MHz": 5.81, "highest_NQR_line_MHz": 1.67}, "O8": {"Vzz_1e21_V_per_m2": 9.31, "asymmetry": 0.64, "isotope": "17O", "quadrupole_coupling_size_MHz": 5.76, "highest_NQR_line_MHz": 1.62}}}, "structure": {"cell": {"a": 8.655, "c": 21.036}, "sites": [["Mn", "3a", 0, 0, 0.0006], ["Mn", "3a", 0, 0, 0.4969], ["Ti", "3a", 0, 0, 0.1407], ["Ti", "3a", 0, 0, 0.3503], ["Ti", "3a", 0, 0, 0.645], ["W", "3a", 0, 0, 0.8589], ["P", "9b", 0.0071, 0.2964, 0.2473], ["P", "9b", 0.0397, 0.6707, 0.4149], ["O", "9b", 0.0026, 0.2032, 0.186], ["O", "9b", 0.0224, 0.1959, 0.305], ["O", "9b", 0.0072, 0.8314, 0.4151], ["O", "9b", 0.0245, 0.1959, 0.9257], ["O", "9b", 0.1349, 0.6828, 0.476], ["O", "9b", 0.1519, 0.6763, 0.3568], ["O", "9b", 0.1672, 0.6921, 0.741], ["O", "9b", 0.1708, 0.4872, 0.2443]], "relaxed_in": "r²SCAN+U (U = 1.7 eV on Mn, 1.4 eV on Ti and 3 eV on W)", "starting_structure": "a calculated one from the Materials Project"}, "ground_state": {"method": "r²SCAN+U", "program": "dft", "energy_above_hull_meV_per_atom": 15, "magnetic_order": "ferrimagnetic", "kind_of_order_is_decided_in_this_method": false}, "notes_on_the_results": {"notes": ["By Löwdin's projections, Mn1's d orbitals hold 5.19 electrons, and dxy + dx²−y² − (dxz + dyz)/2 − dz² is −0.03, with z along the axis of Vzz; Mn2's d orbitals hold 5.16 electrons, and dxy + dx²−y² − (dxz + dyz)/2 − dz² is −0.02, with z along the axis of Vzz. These counts move charge from anions to cations, so they compare only between sites with like neighbours, and to about 0.03 electron. A positive imbalance makes Vzz more positive, but uneven p orbitals, which aren't counted, often outweigh it.", "The remaining notes are on the crystal's structure and ground state.", "The lowest calculated mixture of competing phases rests on the fitted energy of W, with which that metal's compounds are usually off by 0.1 eV for each of its atoms, and seldom by over 0.3. Alloys and other metal-rich compounds of W are left out in r²SCAN+U, and one of them might lower the mixture.", "The magnetic order is undecided, since the lowest states are too close to rank with confidence.", "The electrons with a U may settle in several states, and this is the lowest that a search found in this cell."]}, "run_times": {"this_property": ["r²SCAN+U single point with electric field gradients (36 atoms, 128 k-points, spin-polarised): 92 s on 16 vCPUs (AMD EPYC).", "r²SCAN+U single point (36 atoms, 128 k-points, spin-polarised): 96 s on 16 vCPUs (AMD EPYC).", "Together these used 50 vCPU-minutes."]}}